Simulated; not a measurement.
{"molecule": "YCp2(SH)", "what": "How bis(cyclopentadienyl)(sulfanyl)yttrium ionises, takes up an electron and breaks into ions, in the gas", "formula": "C10H11SY", "ligands": {"Cp": "cyclopentadienyl", "SH": "sulfanyl"}, "about": "Each species is calculated as one molecule in vacuum, in its lowest form found. Molecules are chosen to fill series, and some have never been made.", "series": ["The ions of MCp2(SH), in the gas", "The ions of YCp2X, in the gas", "The ions of YCp₃₋ₙ(SH)ₙ, in the gas", "Ions by the loss of Cp from MCp2(SH), in the gas", "Ions by the loss of Cp from YCp2X, in the gas", "Ions by the loss of SH from MCp2(SH), in the gas", "Ions by the loss of X from YCp2X, in the gas"], "method": {"program": "PySCF 2.15.1, with density fitting. Our own code converges most of its orbitals, by direct minimisation, moves the atoms, and does some of its sums in a faster order.", "structures": "Relaxed in ωB97X-D3(BJ) and def2-TZVP (def2-SVP on C and H past 12 atoms), with core potentials beyond Kr, and with diffuse s and p functions for an anion. Differences of its forces gave the harmonic vibrations. Hirshfeld's charges and spins rest on spherical, spin-restricted Hartree–Fock atoms in their ground configurations, with fractional fillings.", "search": "A neutral's shapes, conformers and spins were searched with the learned potential OrbMol-v2, and then with DFT. Each ion was relaxed in its likely spins, first in def2-SVP, from the neutral's structure, from forms that the potential proposed and, with up to 8 atoms, from stretched and bent ones. It's the lowest form that any start reached, even if its bonds changed. Other isomers weren't searched for, and may lie lower.", "energies": "Differences of single points on those structures, with all electrons and scalar relativity (X2C), in x2c-TZVPPall with diffuse s, p and d functions (on H, x2c-TZVPall with a diffuse s). Each electronic state is the lowest found in ωB97X-D3(BJ), and the other methods start from it. Open shells are unrestricted, and so is a singlet where that was found to lower it. The main method is ωB97M-V, whose VV10 term is added after convergence, and B2GP-PLYP is a double hybrid. Each species has the spin that is lowest in ωB97M-V, unless all three other functionals put another lower. PBE0, and r²SCAN more so, tend to spread a hole or an extra electron too widely, which makes such ions too stable. An anion counts only if it holds its electron, in ωB97M-V and at its own structure, since the energy of one that doesn't depends on the basis.", "shared_terms": "Every method's value includes the same spin–orbit shift, from two-component X2C with Boettger's screening, in a split-valence basis, with 30% exact and 70% non-collinear Slater exchange, whose spin part is scaled where a transition metal's spin would otherwise change. In tests that scaling itself lowered a state by up to 0.14 eV (2% of an ionisation energy), and which states had it isn't recorded. The shift can also miss much of a degenerate level's lowering, which matters most in small radicals of heavy metals. Adiabatic values and thresholds are for 0 K, with the same unscaled zero-point energies. Vertical ones have none. An affinity is positive where the anion lies below the neutral.", "neutrals_whose_search_was_refined_in_PBE0-D3(BJ)_in_dft": ["YCp2(SH)", "Cp", "YCp2", "SH"]}, "checks_against_measurements": ["On 24 measured vertical ionisation energies of transition metals' compounds (d⁰ and d¹⁰ halides and oxides, metallocenes and two carbonyls), ωB97M-V is off by a mean of 0.22 eV (2.3%), which passes the limit of 5% that was set beforehand, as do its trends. It had no case like this one, so this counts as unchecked.", "On 23 measured adiabatic ionisation energies of transition metals' compounds (small oxides, carbonyls, Cp compounds and three monofluorides), ωB97M-V is off by a mean of 0.22 eV (2.9%), which passes the limit of 5% that was set beforehand, as do its trends. It had no case like this one, so this counts as unchecked.", "On 36 measured adiabatic electron affinities of transition metals' compounds (mostly oxides and carbonyls, with only two halides), ωB97M-V is off by a mean of 0.20 eV (9.8%), which passes the limit of 12% that was set beforehand, as do its trends. It had no case like this one, so this counts as unchecked.", "On 14 measured vertical detachment energies (two thirds of them of metal halides' closed-shell anions), ωB97M-V is off by a mean of 0.13 eV (2.7%), but that is too few to judge. It gave no value for 1 more. Its mean signed error is -2.0%, and its largest is 0.22 eV. Its differences between related molecules are 17% off, and 5 of the 5 that are clearly not zero have the right sign. The other methods' mean errors are PBE0-D3(BJ) 11.1% on 14, r²SCAN-D4 15.0% on 14, B2GP-PLYP-D3(BJ) 5.4% on 14, CCSD(T) 1.2% on 14.", "On 16 measured thresholds of dissociative ionisation (of halomethanes, three hydrides and three carbonyls), ωB97M-V is off by a mean of 0.25 eV (2.1%), which passes the limit of 3% that was set beforehand, as do its trends. It had no case like this one, so this counts as unchecked.", "Vertical affinities and the other thresholds have no check of their own."], "check_of_the_search": "120 of these molecules, of up to 25 atoms, were drawn at random and calculated again from other starts, with twice the search. Of 63 main-group ones, 59 kept their ionisation energies and adiabatic affinity within 0.05 eV (about 0.5% of an ionisation energy), and in 1 a value changed by over 0.2 eV or only one search found the ion. Of 57 with a transition metal, 54 kept their ionisation energies and adiabatic affinity within 0.05 eV (about 0.5% of an ionisation energy), and in none a value changed by over 0.2 eV or only one search found the ion.", "check_in_a_second_code": "Psi4 1.11 repeated ωB97M-V's single points for 56 small molecules drawn at random, from its own first guess and with no search for the electronic state. Of 99 adiabatic ionisation energies and affinities, 88 agree within 0.02 eV (about 0.2% of an ionisation energy, or 1% of an affinity), and 9 differ by over 0.1 eV. In 8 of those Psi4's total energies are the higher, as they would be if it stopped in a higher state. The median difference is 0.3 meV. ", "doubts": ["Some of these results are doubtful; see the notes after them."], "ionisation": {"vertical_ionisation_energy": {"eV": {"ωB97M-V": 8.58, "PBE0-D3(BJ)": 8.26, "r²SCAN-D4": 8.07, "B2GP-PLYP-D3(BJ)": 8.51}, "agreement": "They agree on its sign, and span 0.51 eV (6% of ωB97M-V's).", "of_which_eV": {"spin–orbit": 0.0}}, "adiabatic_ionisation_energy": {"eV": {"ωB97M-V": 7.99, "PBE0-D3(BJ)": 7.74, "r²SCAN-D4": 7.69, "B2GP-PLYP-D3(BJ)": 7.88}, "agreement": "They agree on its sign, and span 0.30 eV (4% of ωB97M-V's).", "of_which_eV": {"zero-point": -0.01, "spin–orbit": 0.0}}, "the_ion's_relaxation_from_the_neutral's_structure_in_ωB97M-V_eV": -0.59, "the_orbital_that_is_emptied_in_ωB97M-V": {"percent_on": {"S 3p": 89, "Y 4d": 9}, "rms_radius_Å": 1.4, "without_that_electron_it_is_a": "doublet"}}, "attachment": {"vertical_electron_affinity": {"eV": {"ωB97M-V": 0.17, "PBE0-D3(BJ)": 0.31, "r²SCAN-D4": 0.39, "B2GP-PLYP-D3(BJ)": 0.26}, "agreement": "They agree on its sign, and span 0.22 eV (129% of ωB97M-V's).", "of_which_eV": {"spin–orbit": 0.0}}, "adiabatic_electron_affinity": {"eV": {"ωB97M-V": 0.33, "PBE0-D3(BJ)": 0.46, "r²SCAN-D4": 0.56, "B2GP-PLYP-D3(BJ)": 0.41}, "agreement": "They agree on its sign, and span 0.23 eV (70% of ωB97M-V's).", "of_which_eV": {"zero-point": 0.06, "spin–orbit": 0.0}}, "anion's_vertical_detachment_energy": {"eV": {"ωB97M-V": 0.39, "PBE0-D3(BJ)": 0.53, "r²SCAN-D4": 0.61, "B2GP-PLYP-D3(BJ)": 0.47}, "agreement": "They agree on its sign, and span 0.22 eV (56% of ωB97M-V's).", "of_which_eV": {"spin–orbit": 0.0}}, "the_ion's_relaxation_from_the_neutral's_structure_in_ωB97M-V_eV": -0.11, "the_extra_electron's_orbital_in_the_relaxed_anion_in_ωB97M-V": {"percent_on": {"Y 4d": 47, "Y 5s": 24, "C 2p": 11, "beyond the free atoms' filled and partly filled shells": 17}, "rms_radius_Å": 2.5, "without_that_electron_it_is_a": "singlet"}}, "breaking": {"a_threshold_is": "The least energy that an electron has to bring, for two parts at rest in their lowest forms. An ion can appear later than that, since no barrier or rate of breaking is calculated, and attachment happens only at the molecule's resonances, which aren't calculated either. A negative threshold means that the step gives out energy. To break a bond into neutrals or an ion pair, an electron usually has to excite the molecule first, which can take several eV more than the energy given. Only the breaks that are listed were calculated, and another, such as one within a ligand or the loss of H2 or HX, may need less.", "breaks": [{"parts": [{"species": "YCp(SH)", "name": "(cyclopentadienyl)(sulfanyl)yttrium", "spins": {"YCp(SH)": "doublet", "YCp(SH)⁺": "singlet", "YCp(SH)⁻": "singlet"}, "in_ωB97M-V_eV": {"adiabatic ionisation energy": 5.4, "adiabatic electron affinity": 0.86}}, {"species": "Cp", "name": "cyclopentadienyl radical", "spins": {"Cp": "doublet", "Cp⁺": "triplet", "Cp⁻": "singlet"}, "in_ωB97M-V_eV": {"adiabatic ionisation energy": 8.32, "adiabatic electron affinity": 1.78}}], "thresholds": [{"bond dissociation energy at 0 K": "YCp2(SH) → YCp(SH) + Cp", "eV": {"ωB97M-V": 4.73, "PBE0-D3(BJ)": 4.54, "r²SCAN-D4": 4.48, "B2GP-PLYP-D3(BJ)": 4.81}, "agreement": "They agree on its sign, and span 0.33 eV (7% of ωB97M-V's).", "of_which_eV": {"zero-point": -0.18, "spin–orbit": 0.0}}, {"dissociative ionisation": "e⁻ + YCp2(SH) → YCp(SH)⁺ + Cp + 2 e⁻", "eV": {"ωB97M-V": 10.13, "PBE0-D3(BJ)": 9.97, "r²SCAN-D4": 9.91, "B2GP-PLYP-D3(BJ)": 10.27}, "agreement": "They agree on its sign, and span 0.36 eV (4% of ωB97M-V's).", "of_which_eV": {"zero-point": -0.16, "spin–orbit": 0.0}, "dissociation_energy_of_YCp2(SH)⁺_into_these_in_ωB97M-V_eV": 2.14}, {"dissociative ionisation": "e⁻ + YCp2(SH) → YCp(SH) + Cp⁺ + 2 e⁻", "eV": {"ωB97M-V": 13.05, "PBE0-D3(BJ)": 12.79, "r²SCAN-D4": 12.68, "B2GP-PLYP-D3(BJ)": 12.99}, "agreement": "They agree on its sign, and span 0.37 eV (3% of ωB97M-V's).", "of_which_eV": {"zero-point": -0.1, "spin–orbit": 0.0}, "dissociation_energy_of_YCp2(SH)⁺_into_these_in_ωB97M-V_eV": 5.06}, {"dissociative attachment": "e⁻ + YCp2(SH) → YCp(SH)⁻ + Cp", "eV": {"ωB97M-V": 3.87, "PBE0-D3(BJ)": 3.8, "r²SCAN-D4": 3.61, "B2GP-PLYP-D3(BJ)": 3.95}, "agreement": "They agree on its sign, and span 0.34 eV (9% of ωB97M-V's).", "of_which_eV": {"zero-point": -0.21, "spin–orbit": -0.01}, "dissociation_energy_of_YCp2(SH)⁻_into_these_in_ωB97M-V_eV": 4.2}, {"dissociative attachment": "e⁻ + YCp2(SH) → YCp(SH) + Cp⁻", "eV": {"ωB97M-V": 2.95, "PBE0-D3(BJ)": 2.81, "r²SCAN-D4": 2.79, "B2GP-PLYP-D3(BJ)": 2.97}, "agreement": "They agree on its sign, and span 0.18 eV (6% of ωB97M-V's).", "of_which_eV": {"zero-point": -0.18, "spin–orbit": 0.0}, "dissociation_energy_of_YCp2(SH)⁻_into_these_in_ωB97M-V_eV": 3.28}, {"ion pair": "e⁻ + YCp2(SH) → YCp(SH)⁺ + Cp⁻ + e⁻", "eV": {"ωB97M-V": 8.35, "PBE0-D3(BJ)": 8.23, "r²SCAN-D4": 8.22, "B2GP-PLYP-D3(BJ)": 8.43}, "agreement": "They agree on its sign, and span 0.21 eV (3% of ωB97M-V's).", "of_which_eV": {"zero-point": -0.16, "spin–orbit": 0.0}}]}, {"parts": [{"species": "YCp2", "name": "bis(cyclopentadienyl)yttrium", "spins": {"YCp2": "doublet", "YCp2⁺": "singlet", "YCp2⁻": "singlet"}, "in_ωB97M-V_eV": {"adiabatic ionisation energy": 4.67, "adiabatic electron affinity": 0.31}}, {"species": "SH", "name": "sulfanyl radical", "spins": {"SH": "doublet", "SH⁺": "triplet", "SH⁻": "singlet"}, "in_ωB97M-V_eV": {"adiabatic ionisation energy": 10.39, "adiabatic electron affinity": 2.27}}], "thresholds": [{"bond dissociation energy at 0 K": "YCp2(SH) → YCp2 + SH", "eV": {"ωB97M-V": 4.34, "PBE0-D3(BJ)": 4.22, "r²SCAN-D4": 4.2, "B2GP-PLYP-D3(BJ)": 4.34}, "agreement": "They agree on its sign, and span 0.14 eV (3% of ωB97M-V's).", "of_which_eV": {"zero-point": -0.09, "spin–orbit": -0.02}}, {"dissociative ionisation": "e⁻ + YCp2(SH) → YCp2⁺ + SH + 2 e⁻", "eV": {"ωB97M-V": 9.01, "PBE0-D3(BJ)": 8.94, "r²SCAN-D4": 8.99, "B2GP-PLYP-D3(BJ)": 9.06}, "agreement": "They agree on its sign, and span 0.12 eV (1% of ωB97M-V's).", "of_which_eV": {"zero-point": -0.06, "spin–orbit": -0.02}, "dissociation_energy_of_YCp2(SH)⁺_into_these_in_ωB97M-V_eV": 1.02}, {"dissociative ionisation": "e⁻ + YCp2(SH) → YCp2 + SH⁺ + 2 e⁻", "eV": {"ωB97M-V": 14.72, "PBE0-D3(BJ)": 14.57, "r²SCAN-D4": 14.57, "B2GP-PLYP-D3(BJ)": 14.63}, "agreement": "They agree on its sign, and span 0.15 eV (1% of ωB97M-V's).", "of_which_eV": {"zero-point": -0.1, "spin–orbit": 0.0}, "dissociation_energy_of_YCp2(SH)⁺_into_these_in_ωB97M-V_eV": 6.73}, {"dissociative attachment": "e⁻ + YCp2(SH) → YCp2⁻ + SH", "eV": {"ωB97M-V": 4.03, "PBE0-D3(BJ)": 3.83, "r²SCAN-D4": 3.73, "B2GP-PLYP-D3(BJ)": 4.02}, "agreement": "They agree on its sign, and span 0.30 eV (7% of ωB97M-V's).", "of_which_eV": {"zero-point": -0.14, "spin–orbit": -0.03}, "dissociation_energy_of_YCp2(SH)⁻_into_these_in_ωB97M-V_eV": 4.36}, {"dissociative attachment": "e⁻ + YCp2(SH) → YCp2 + SH⁻", "eV": {"ωB97M-V": 2.07, "PBE0-D3(BJ)": 2.03, "r²SCAN-D4": 2.0, "B2GP-PLYP-D3(BJ)": 2.16}, "agreement": "They agree on its sign, and span 0.16 eV (8% of ωB97M-V's).", "of_which_eV": {"zero-point": -0.09, "spin–orbit": 0.0}, "dissociation_energy_of_YCp2(SH)⁻_into_these_in_ωB97M-V_eV": 2.4}, {"ion pair": "e⁻ + YCp2(SH) → YCp2⁺ + SH⁻ + e⁻", "eV": {"ωB97M-V": 6.74, "PBE0-D3(BJ)": 6.74, "r²SCAN-D4": 6.78, "B2GP-PLYP-D3(BJ)": 6.88}, "agreement": "They agree on its sign, and span 0.14 eV (2% of ωB97M-V's).", "of_which_eV": {"zero-point": -0.07, "spin–orbit": 0.0}}]}], "notes": ["In ωB97M-V the lowest dissociative ionisation here is e⁻ + YCp2(SH) → YCp2⁺ + SH + 2 e⁻, at 9.01 eV. It's the lowest in the other methods too.", "In ωB97M-V the lowest dissociative attachment here is e⁻ + YCp2(SH) → YCp2 + SH⁻, at 2.07 eV. It's the lowest in the other methods too."]}, "structures": [{"species": "YCp2(SH)", "spin": "singlet", "in_ωB97X-D3(BJ)": {"parts": [{"part": "Y", "count": 1, "Hirshfeld_charge_e": 0.56}, {"part": "Cp", "count": 2, "distances_Å": {"Y–C": [2.591, 2.593, 2.6, 2.6, 2.608]}, "Hirshfeld_charge_e": -0.11}, {"part": "SH", "count": 1, "distances_Å": {"Y–S": 2.575}, "Hirshfeld_charge_e": -0.33}], "angles_degrees": {"Cp–Y–Cp": [135], "Cp–Y–S": [109, 116]}, "zero_point_energy_eV": 4.849, "atoms_Å": "Y 0.000 0.000 0.000; C 2.082 0.946 -1.219; C 0.968 1.608 -1.799; C 0.390 2.447 -0.814; C 1.146 2.304 0.377; C 2.192 1.378 0.129; H 2.749 0.246 -1.724; H 0.620 1.500 -2.828; H -0.485 3.083 -0.947; H 0.959 2.826 1.318; H 2.958 1.067 0.841; C 0.791 -1.722 1.783; C 1.544 -2.009 0.617; C 0.652 -2.492 -0.373; C -0.654 -2.520 0.188; C -0.568 -2.045 1.518; H 1.190 -1.350 2.728; H 2.621 -1.881 0.501; H 0.925 -2.818 -1.379; H -1.563 -2.851 -0.317; H -1.400 -1.946 2.218; S -2.465 0.727 -0.170; H -3.002 -0.421 0.270"}}, {"species": "YCp2(SH)⁺", "spin": "doublet", "⟨S²⟩_in_ωB97M-V": 0.76, "starts_relaxed": {"by the learned potential": 30, "by DFT": 3}, "in_ωB97X-D3(BJ)": {"parts": [{"part": "Y", "count": 1, "Hirshfeld_charge_e": 0.66, "Hirshfeld_spin": 0.01}, {"part": "Cp", "count": 1, "distances_Å": {"Y–C": [2.586, 2.587, 2.615, 2.616, 2.64]}, "Hirshfeld_charge_e": 0.19, "Hirshfeld_spin": 0.34}, {"part": "Cp", "count": 1, "distances_Å": {"Y–C": [2.556, 2.558, 2.559, 2.563, 2.569]}, "Hirshfeld_charge_e": 0.04, "Hirshfeld_spin": 0.02}, {"part": "SH", "count": 1, "distances_Å": {"Y–S": 2.67}, "Hirshfeld_charge_e": 0.11, "Hirshfeld_spin": 0.62}], "angles_degrees": {"Cp–Y–Cp": [138], "Cp–Y–S": [92, 129]}, "zero_point_energy_eV": 4.839, "atoms_Å": "Y 0.000 0.000 0.000; C 1.767 1.490 -1.160; C 0.545 1.905 -1.708; C -0.216 2.544 -0.671; C 0.570 2.496 0.530; C 1.784 1.860 0.232; H 2.586 1.009 -1.699; H 0.238 1.812 -2.752; H -1.107 3.154 -0.827; H 0.293 2.936 1.490; H 2.614 1.703 0.922; C 1.074 -1.398 1.851; C 1.870 -1.618 0.695; C 1.079 -2.311 -0.258; C -0.205 -2.532 0.314; C -0.206 -1.971 1.618; H 1.407 -0.923 2.776; H 2.916 -1.333 0.573; H 1.413 -2.656 -1.239; H -1.032 -3.073 -0.150; H -1.034 -2.007 2.329; S -2.493 0.933 -0.213; H -2.526 1.448 1.032"}}, {"species": "YCp2(SH)⁻", "spin": "doublet", "⟨S²⟩_in_ωB97M-V": 0.75, "starts_relaxed": {"by the learned potential": 30, "by DFT": 3}, "in_ωB97X-D3(BJ)": {"parts": [{"part": "Y", "count": 1, "Hirshfeld_charge_e": 0.24, "Hirshfeld_spin": 0.69}, {"part": "Cp", "count": 1, "distances_Å": {"Y–C": [2.626, 2.628, 2.656, 2.661, 2.67]}, "Hirshfeld_charge_e": -0.43, "Hirshfeld_spin": 0.15}, {"part": "Cp", "count": 1, "distances_Å": {"Y–C": [2.614, 2.631, 2.647, 2.659, 2.662]}, "Hirshfeld_charge_e": -0.41, "Hirshfeld_spin": 0.14}, {"part": "SH", "count": 1, "distances_Å": {"Y–S": 2.651}, "Hirshfeld_charge_e": -0.4, "Hirshfeld_spin": 0.02}], "angles_degrees": {"Cp–Y–Cp": [131], "Cp–Y–S": [107, 111]}, "zero_point_energy_eV": 4.793, "atoms_Å": "Y 0.000 0.000 0.000; C 2.607 0.454 0.355; C 1.940 1.337 1.237; C 1.223 2.278 0.459; C 1.463 1.983 -0.912; C 2.318 0.853 -0.978; H 3.215 -0.405 0.645; H 1.935 1.272 2.326; H 0.603 3.089 0.845; H 1.049 2.523 -1.765; H 2.691 0.378 -1.885; C -1.873 0.660 -1.773; C -1.945 1.632 -0.747; C -2.379 0.989 0.441; C -2.599 -0.382 0.135; C -2.284 -0.586 -1.230; H -1.540 0.829 -2.799; H -1.679 2.686 -0.844; H -2.525 1.461 1.414; H -2.916 -1.150 0.843; H -2.330 -1.533 -1.768; S -0.129 -1.521 2.167; H 1.187 -1.517 2.431"}}], "notes_on_the_results": {"doubts": ["In ωB97M-V, YCp2⁻ is a mixture of spins (⟨S²⟩ is 0.22, against 0.00 for a pure singlet), and no energy is corrected for that."]}, "run_times": ["ωB97X-D3(BJ) relaxations of a neutral species, with its vibrations, and its single points in four functionals and with spin–orbit coupling, and its ions at that structure, its Hartree–Fock orbitals and its dipole in small fields, in PySCF, 2 runs (21 to 23 atoms): 1,510 to 1,751 s each on 16 vCPUs (AMD EPYC).", "search over the ions' shapes, conformers and spins, with the learned potential OrbMol-v2, 4 runs (10 to 23 atoms): 28 to 223 s each on 4 vCPUs (AMD EPYC).", "ωB97X-D3(BJ) relaxations of a cation, with its vibrations, and its single points in four functionals and with spin–orbit coupling, in PySCF, 2 runs (21 to 23 atoms): 705 to 1,921 s each on 16 vCPUs (AMD EPYC).", "ωB97X-D3(BJ) relaxations of an anion, with its vibrations, and its single points in four functionals and with spin–orbit coupling, in PySCF, 2 runs (21 to 23 atoms): 2,598 to 2,711 s each on 16 vCPUs (AMD EPYC, Intel Xeon).", "search over shapes, conformers and spins, with the learned potential OrbMol-v2 (13 atoms): 41 s on 4 vCPUs (AMD EPYC).", "ωB97X-D3(BJ) relaxations of a neutral species, with its vibrations, and its single points in four functionals and with spin–orbit coupling, and its ions at that structure, its Hartree–Fock orbitals and its dipole in small fields, in PySCF (13 atoms): 1,394 s on 8 vCPUs (AMD EPYC).", "ωB97X-D3(BJ) relaxations of a cation, with its vibrations, and its single points in four functionals and with spin–orbit coupling, in PySCF (13 atoms): 454 s on 8 vCPUs (AMD EPYC).", "ωB97X-D3(BJ) relaxations of an anion, with its vibrations, and its single points in four functionals and with spin–orbit coupling, in PySCF (13 atoms): 1,057 s on 8 vCPUs (AMD EPYC).", "ωB97X-D3(BJ) relaxations of a neutral species, with its vibrations, and its single points in four functionals and with spin–orbit coupling, and its ions at that structure, its Hartree–Fock orbitals and its dipole in small fields, in PySCF, 2 runs (2 to 10 atoms): 40 to 519 s each on 4 vCPUs (AMD EPYC).", "ωB97X-D3(BJ) relaxations of a cation, with its vibrations, and its single points in four functionals and with spin–orbit coupling, in PySCF, 2 runs (2 to 10 atoms): 25 to 537 s each on 4 vCPUs (AMD EPYC).", "ωB97X-D3(BJ) relaxations of an anion, with its vibrations, and its single points in four functionals and with spin–orbit coupling, in PySCF, 2 runs (2 to 10 atoms): 28 to 441 s each on 4 vCPUs (AMD EPYC)."]}